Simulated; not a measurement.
{"series": "Splitting the dimer of MMe5, in the gas", "what_changes": "the central atom, M", "about": "These values are gathered from the members' own records, and the series may have further members that aren't given here. A pair of members is compared in the methods that have both. The methods disagree on it if two put it in opposite orders, each by more than any stated margin, and it's otherwise too close to tell if one is within that margin. Signs are counted likewise. A percentage is null where the mean size is within the margin. Agreement between methods doesn't show that they're right.", "quantities": [{"quantity": "the reaction's enthalpy at 298 K, in kJ/mol", "methods_and_checks": ["Single points, in Gaussian bases, on PBE0-D3(BJ) structures, with shared vibrational and spin–orbit terms. CCSD(T) is in a triple-zeta basis, with MP2's correction to quadruple zeta. A member may never have been made. The check that follows covers only the members that are marked as within it. On 20 measured enthalpies of splitting dimers (halides of Li, Na, K, Al, Ga, In, Sn and Fe, and Al2Me6), ωB97M-V is off by a mean of 5 kJ/mol (3.1%), and passes the marks that were set beforehand."], "members": [{"member": "NbMe5", "note": "The lowest dimer found is a loose pair, with no bonded bridge.", "ωB97M-V": 12.9, "PBE0-D3(BJ)": 14.6, "r²SCAN-D4": 9.8, "ωB97M(2)": 12.1, "CCSD(T)": 15.1}, {"member": "TaMe5", "note": "The lowest dimer found is a loose pair, with no bonded bridge.", "ωB97M-V": 13.0, "PBE0-D3(BJ)": 14.8, "r²SCAN-D4": 9.5, "ωB97M(2)": 12.5, "CCSD(T)": 14.2}, {"member": "MoMe5", "note": "The lowest dimer found is a loose pair, with no bonded bridge. In ωB97M-V, [MoMe5]2 is a mixture of spins (⟨S²⟩ is 1.02, against 0.00 for a pure singlet), and its energy isn't corrected for that. In ωB97M-V the triplet of [MoMe5]2 is only 0 kJ/mol higher, which is too little to be sure of its spin.", "ωB97M-V": 12.8, "PBE0-D3(BJ)": 15.7, "r²SCAN-D4": 10.9, "ωB97M(2)": 12.3}, {"member": "WMe5", "note": "The dimer is bridged by 2 Me. ωB97M-V's reaction energy is 44 kJ/mol below CCSD(T)'s 84 (both electronic), so the main value is unsure. Its own record has more doubts.", "ωB97M-V": 19.4, "PBE0-D3(BJ)": 12.9, "r²SCAN-D4": 13.3, "ωB97M(2)": 77.2, "CCSD(T)": 63.3}], "agreement": {"margin": 4.0, "all methods": {"on_each_member's_sign": {"agree": 4, "disagree": 0}, "on_each_pair's_order": {"agree": 0, "disagree": 0, "too_close_to_tell": 6}}, "PBE0-D3(BJ) against ωB97M-V": {"on_each_member's_sign": {"agree": 4, "disagree": 0}, "on_each_pair's_order": {"agree": 0, "disagree": 0, "too_close_to_tell": 6}, "mean_difference": -0.025, "mean_absolute_difference_as_percent_of_the_mean_size": 22.2, "mean_absolute_difference_in_changes_between_members_as_percent_of_their_mean_size": null}, "r²SCAN-D4 against ωB97M-V": {"on_each_member's_sign": {"agree": 4, "disagree": 0}, "on_each_pair's_order": {"agree": 0, "disagree": 0, "too_close_to_tell": 6}, "mean_difference": -3.65, "mean_absolute_difference_as_percent_of_the_mean_size": 25.1, "mean_absolute_difference_in_changes_between_members_as_percent_of_their_mean_size": null}, "ωB97M(2) against ωB97M-V": {"on_each_member's_sign": {"agree": 4, "disagree": 0}, "on_each_pair's_order": {"agree": 3, "disagree": 0, "too_close_to_tell": 3}, "mean_difference": 14.0, "mean_absolute_difference_as_percent_of_the_mean_size": 102.6, "mean_absolute_difference_in_changes_between_members_as_percent_of_their_mean_size": null}, "CCSD(T) against ωB97M-V": {"on_each_member's_sign": {"agree": 3, "disagree": 0}, "on_each_pair's_order": {"agree": 2, "disagree": 0, "too_close_to_tell": 1}, "mean_difference": 15.8, "mean_absolute_difference_as_percent_of_the_mean_size": 104.4, "mean_absolute_difference_in_changes_between_members_as_percent_of_their_mean_size": 656.9}}}]}